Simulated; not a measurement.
{"material": "amorphous Ta₀.₆Al₀.₄O₂.₁ on 4H-SiC", "family": "amorphous insulators on GaN and silicon carbide", "design": {"channel": "4H-SiC", "host": "Ta", "guest": "Al", "share": 0.4, "nitrogen": 0}, "what": "one cell of amorphous Ta₀.₆Al₀.₄O₂.₁", "formula": "Al14Ta20O71", "method": "Quenched from the melt with the learned potential PET-MAD, which also gave the vibrations, and relaxed with its cell in r²SCAN (our DFT code). The gap with vibrations is from one snapshot, so its difference from the gap at rest is noisy. A gap is at Γ. It passes over one filled level for every 20 anions, and up to as many empty ones that are spread over fewer than ten atoms. The optical permittivity is from r²SCAN in VASP.", "check_against_measurements": {"summary": "Barriers for holes were compared with 18 photoemission values from three groups, mostly of simple oxides on GaN. A change of insulator within one group's values was 0.63 eV off, against 1.03 eV for predicting no change, but among the metal oxides alone it was hardly better than predicting no change. Barriers for electrons failed the same check (1.6 eV off, no better than no change), and oxynitrides, the interface's own dipole and the other properties are unchecked.", "properties": {"barrier for holes": {"bar": "missed, with an error in a change of 0.63 eV, where 0.5 was allowed and predicting no change gives 1.03", "least_change_taken_as_resolved": "0.65 eV"}}, "failed": {"barrier for electrons": "an error in a change of 1.63 eV, against a bar of 0.50 and 1.60 for predicting no change"}}, "caveats": ["The hybrid's gaps of these glasses can miss those of real films by about 2 eV either way. Silica's is 9.9 eV against a measured 8.9 (Afanas'ev and Stesmans, 2000), and MgO's barriers on GaN are 2.3 eV for holes and 0.1 for electrons, against a measured 1.2 and 2.8 (Supardan and colleagues, 2019)."], "caution": "Some of these results are doubtful; see the notes after them.", "quench_ps": 14.4, "partly_crystallised": false, "density_g_cm3": 5.855, "optical_permittivity_zz": 3.465, "gap_ev": {"r2scan": 4.197, "hse06": 5.305, "dielectric_dependent_pbe0": 6.444, "dielectric_dependent_pbe0_with_vibrations": 6.069}, "cations": {"Al": {"anions_around": 4.429, "median_bond_angstrom": 1.799}, "Ta": {"anions_around": 5.8, "median_bond_angstrom": 1.974}}, "largest_force_left_ev_angstrom": 0.027, "structure_from_learned_potential": {"lattice_angstrom": [[11.45, 0.0, 0.0], [0.0, 11.45, 0.0], [0.0, 0.0, 11.45]], "sites_fractional": [["Al", 0.1106, 0.356, 0.192], ["O", 0.5353, 0.2162, 0.5137], ["O", 0.3276, 0.379, 0.9163], ["Al", 0.1207, 0.8683, 0.7078], ["O", 0.6292, 0.9208, 0.068], ["O", 0.3055, 0.7422, 0.3067], ["O", 0.3953, 0.006, 0.9306], ["O", 0.5322, 0.8455, 0.8095], ["O", 0.8854, 0.9853, 0.0352], ["O", 0.3808, 0.8948, 0.4621], ["O", 0.9282, 0.557, 0.0704], ["O", 0.1656, 0.1547, 0.4642], ["O", 0.4774, 0.5082, 0.7796], ["O", 0.9447, 0.2668, 0.4682], ["Ta", 0.1588, 0.8223, 0.2512], ["Al", 0.3049, 0.7158, 0.0575], ["O", 0.2338, 0.5276, 0.736], ["O", 0.6418, 0.3848, 0.2941], ["Al", 0.5925, 0.1316, 0.3986], ["Ta", 0.3282, 0.4196, 0.0686], ["O", 0.3535, 0.3008, 0.69], ["Al", 0.7805, 0.5417, 0.5753], ["Ta", 0.5997, 0.8019, 0.9593], ["O", 0.474, 0.602, 0.317], ["O", 0.5623, 0.1748, 0.2525], ["O", 0.5892, 0.3067, 0.7365], ["O", 0.7552, 0.9705, 0.6002], ["Ta", 0.8908, 0.8746, 0.8992], ["O", 0.8708, 0.5779, 0.4441], ["O", 0.3869, 0.6998, 0.6947], ["O", 0.8088, 0.7656, 0.0918], ["O", 0.6414, 0.1979, 0.9915], ["Ta", 0.4534, 0.7828, 0.355], ["Al", 0.6241, 0.9134, 0.2319], ["O", 0.9956, 0.7603, 0.9581], ["Ta", 0.4091, 0.9536, 0.7833], ["O", 0.7597, 0.4354, 0.8381], ["O", 0.2587, 0.3085, 0.1896], ["O", 0.1179, 0.7125, 0.7032], ["Ta", 0.027, 0.5666, 0.4037], ["Al", 0.7238, 0.6761, 0.3732], ["O", 0.3602, 0.0922, 0.1391], ["Al", 0.6192, 0.4533, 0.7764], ["Ta", 0.7887, 0.1362, 0.9967], ["Ta", 0.0538, 0.546, 0.6997], ["Ta", 0.3904, 0.2064, 0.2475], ["O", 0.4534, 0.4943, 0.5409], ["Ta", 0.5091, 0.6238, 0.6218], ["O", 0.9988, 0.3766, 0.7224], ["O", 0.7054, 0.4374, 0.0744], ["Ta", 0.4817, 0.2065, 0.6641], ["Ta", 0.0267, 0.1575, 0.3857], ["Al", 0.7184, 0.0558, 0.7198], ["Ta", 0.782, 0.9591, 0.4401], ["O", 0.7859, 0.3867, 0.6009], ["O", 0.7742, 0.9548, 0.2524], ["O", 0.6134, 0.9787, 0.3897], ["O", 0.7406, 0.153, 0.4358], ["O", 0.662, 0.5766, 0.6848], ["O", 0.8803, 0.2374, 0.9073], ["O", 0.364, 0.0595, 0.6489], ["O", 0.4148, 0.3562, 0.3452], ["O", 0.2292, 0.6747, 0.9267], ["O", 0.1006, 0.5134, 0.5366], ["O", 0.9026, 0.5891, 0.6651], ["O", 0.6326, 0.647, 0.9995], ["O", 0.2642, 0.8682, 0.7792], ["O", 0.5238, 0.7383, 0.5075], ["Ta", 0.7704, 0.5996, 0.0933], ["O", 0.7538, 0.7994, 0.8635], ["O", 0.0434, 0.5412, 0.8651], ["O", 0.7793, 0.0266, 0.8569], ["O", 0.7903, 0.2093, 0.1484], ["O", 0.3745, 0.119, 0.3832], ["O", 0.012, 0.8709, 0.2043], ["O", 0.0459, 0.2226, 0.2365], ["O", 0.7603, 0.5942, 0.2486], ["O", 0.7964, 0.7985, 0.4352], ["O", 0.1582, 0.9426, 0.5825], ["O", 0.6199, 0.7676, 0.2925], ["O", 0.1897, 0.9551, 0.3445], ["O", 0.3673, 0.5724, 0.0873], ["O", 0.8034, 0.1859, 0.6776], ["Al", 0.3872, 0.9472, 0.0887], ["Ta", 0.2701, 0.0117, 0.4861], ["O", 0.2568, 0.8641, 0.1122], ["O", 0.0821, 0.7123, 0.3638], ["O", 0.1498, 0.4496, 0.0703], ["O", 0.99, 0.9133, 0.7763], ["Al", 0.258, 0.6821, 0.774], ["O", 0.5627, 0.0698, 0.7381], ["Ta", 0.8539, 0.3273, 0.7656], ["Al", 0.8716, 0.8886, 0.1588], ["Ta", 0.5229, 0.4687, 0.3847], ["Al", 0.3438, 0.4292, 0.7721], ["O", 0.4398, 0.7948, 0.0196], ["O", 0.1599, 0.6778, 0.136], ["O", 0.4654, 0.9044, 0.2278], ["O", 0.0544, 0.4567, 0.2902], ["Al", 0.8059, 0.2505, 0.5302], ["O", 0.6609, 0.5642, 0.4666], ["O", 0.4711, 0.3311, 0.1168], ["Ta", 0.6459, 0.305, 0.1463], ["Ta", 0.0717, 0.6143, 0.0079], ["O", 0.9385, 0.0206, 0.4133]]}, "structure_after_r2scan": {"lattice_angstrom": [[11.439, -0.147, 0.229], [-0.147, 10.926, 0.142], [0.229, 0.142, 11.655]], "sites_fractional": [["Al", 0.1069, 0.3417, 0.1939], ["O", 0.5382, 0.251, 0.5102], ["O", 0.3348, 0.3812, 0.9206], ["Al", 0.1117, 0.8819, 0.7141], ["O", 0.6403, 0.9564, 0.0702], ["O", 0.3082, 0.74, 0.2869], ["O", 0.4057, 0.0017, 0.9114], ["O", 0.5533, 0.8405, 0.8073], ["O", 0.8888, 0.0001, 0.0267], ["O", 0.3591, 0.8736, 0.4617], ["O", 0.9288, 0.5573, 0.0653], ["O", 0.1868, 0.1655, 0.4465], ["O", 0.4808, 0.526, 0.784], ["O", 0.9525, 0.2431, 0.4706], ["Ta", 0.1598, 0.8292, 0.2448], ["Al", 0.3107, 0.7212, 0.0569], ["O", 0.244, 0.5391, 0.7325], ["O", 0.6304, 0.3887, 0.2936], ["Al", 0.5749, 0.1289, 0.4057], ["Ta", 0.3266, 0.4163, 0.0715], ["O", 0.3547, 0.3011, 0.7007], ["Al", 0.7862, 0.5408, 0.5656], ["Ta", 0.6185, 0.8246, 0.9539], ["O", 0.4742, 0.5971, 0.3349], ["O", 0.562, 0.1701, 0.2554], ["O", 0.5898, 0.313, 0.7377], ["O", 0.7437, 0.944, 0.6034], ["Ta", 0.8983, 0.8673, 0.9116], ["O", 0.8864, 0.5521, 0.4419], ["O", 0.3938, 0.7446, 0.703], ["O", 0.8232, 0.7852, 0.0826], ["O", 0.6123, 0.2073, 0.0027], ["Ta", 0.4488, 0.7832, 0.3468], ["Al", 0.6248, 0.9281, 0.2321], ["O", 0.0161, 0.7621, 0.9539], ["Ta", 0.4135, 0.9364, 0.7701], ["O", 0.7585, 0.4434, 0.8326], ["O", 0.2542, 0.2988, 0.195], ["O", 0.1145, 0.7196, 0.7065], ["Ta", 0.0414, 0.5573, 0.4068], ["Al", 0.7025, 0.6713, 0.3618], ["O", 0.3661, 0.099, 0.1342], ["Al", 0.6216, 0.4665, 0.776], ["Ta", 0.7471, 0.1171, 0.9993], ["Ta", 0.0551, 0.5439, 0.6988], ["Ta", 0.3883, 0.2038, 0.2532], ["O", 0.4499, 0.5068, 0.5571], ["Ta", 0.5117, 0.642, 0.6281], ["O", 0.9946, 0.367, 0.7277], ["O", 0.7037, 0.4458, 0.0719], ["Ta", 0.4844, 0.2144, 0.6608], ["Ta", 0.0393, 0.1344, 0.3871], ["Al", 0.7117, 0.0327, 0.7209], ["Ta", 0.7718, 0.9484, 0.4444], ["O", 0.7881, 0.3782, 0.6003], ["O", 0.7765, 0.9609, 0.2567], ["O", 0.6036, 0.9679, 0.3921], ["O", 0.7275, 0.1435, 0.4455], ["O", 0.6663, 0.5879, 0.6723], ["O", 0.8413, 0.2156, 0.8957], ["O", 0.3693, 0.0536, 0.6366], ["O", 0.3985, 0.3509, 0.3551], ["O", 0.2422, 0.6743, 0.9275], ["O", 0.1133, 0.5129, 0.5414], ["O", 0.9085, 0.5878, 0.6577], ["O", 0.6346, 0.6664, 0.0142], ["O", 0.2493, 0.8806, 0.7842], ["O", 0.5313, 0.7435, 0.5007], ["Ta", 0.7741, 0.6084, 0.0926], ["O", 0.7728, 0.7719, 0.8685], ["O", 0.0525, 0.5357, 0.8635], ["O", 0.7329, 0.9943, 0.8678], ["O", 0.7752, 0.2029, 0.139], ["O", 0.4054, 0.1069, 0.3939], ["O", 0.0197, 0.8896, 0.1976], ["O", 0.0369, 0.2023, 0.2394], ["O", 0.7715, 0.6004, 0.2458], ["O", 0.7838, 0.7808, 0.4333], ["O", 0.1482, 0.9579, 0.5854], ["O", 0.6149, 0.7678, 0.2766], ["O", 0.1847, 0.9661, 0.3444], ["O", 0.3673, 0.5742, 0.0947], ["O", 0.7982, 0.1675, 0.677], ["Al", 0.398, 0.9545, 0.0787], ["Ta", 0.2731, 0.0131, 0.4895], ["O", 0.2627, 0.8734, 0.1053], ["O", 0.0837, 0.7167, 0.3596], ["O", 0.148, 0.4382, 0.07], ["O", 0.9831, 0.93, 0.7824], ["Al", 0.2555, 0.6979, 0.775], ["O", 0.5584, 0.0645, 0.7218], ["Ta", 0.842, 0.3211, 0.7619], ["Al", 0.8799, 0.9107, 0.1584], ["Ta", 0.5165, 0.4544, 0.4025], ["Al", 0.3473, 0.4371, 0.7779], ["O", 0.4548, 0.8069, 0.0207], ["O", 0.1566, 0.6795, 0.1327], ["O", 0.4664, 0.913, 0.2244], ["O", 0.0689, 0.4459, 0.2952], ["Al", 0.81, 0.2365, 0.5319], ["O", 0.6656, 0.5489, 0.4617], ["O", 0.4643, 0.3334, 0.1321], ["Ta", 0.6406, 0.3069, 0.1484], ["Ta", 0.0804, 0.6066, 0.0053], ["O", 0.9342, 0.0001, 0.4237]]}, "notes_on_the_results": {"known_limit": "Against 12 measured cases on GaN and SiC, ten of this method's conduction edges were within about 0.8 eV, as often high as low. MgO's was about 3 eV too low, and that of an oxide of Al and Ti 1.5 eV too high. So a change in the barrier for electrons between insulators was no better than predicting none. "}, "run_times": ["r²SCAN and HSE06 on the channel's crystal in our DFT code (8 atoms): 8 s on 16 vCPUs (Intel Xeon).", "melt, quench and vibrations of the glass with PET-MAD, 6 runs (105 atoms): 1,544 to 1,998 s each on 4 vCPUs (AMD EPYC, Intel Xeon).", "r²SCAN relaxation of the glass in our DFT code, 6 runs (105 atoms): 143 to 488 s each on 16 vCPUs (AMD EPYC).", "levels of the glass in our DFT code, once with HSE06 and twice with dielectric-dependent PBE0, 6 runs (105 atoms): 181 to 343 s each on 16 vCPUs (AMD EPYC).", "melt and quench of the insulator on the channel with PET-MAD, 10 runs (273 atoms): 668 to 1,260 s each on 16 vCPUs (AMD EPYC, Intel Xeon).", "r²SCAN relaxation of the stack in our DFT code, 10 runs (369 atoms): 158 to 408 s each on 16 vCPUs (AMD EPYC, Intel Xeon)."]}